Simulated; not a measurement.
{"reaction": "[MoO₂F₃(H₂O)]⁻ + HF ⇌ [MoOF₄(OH)]⁻ + H₂O", "what": "Exchange of hydroxide, oxide or water for HF, to give Mo(VI) with 4 × fluoride, at a net charge of −1", "ligand": {"name": "fluoride", "as_a_neutral_molecule": "HF", "SMILES_without_its_movable_protons,_and_with_its_donors_numbered": "[F-:1]"}, "about": "An equilibrium in water at 25 °C and infinite dilution, of the sort that decides what wet etches, cleans and polishes dissolve and keep in solution. A complex here has one central atom, and is given in its lowest form found, with whatever number of bound waters that has. Ions and ligands are crossed to fill series, so many of these species would really precipitate, polymerise or react further, or form too slowly to be seen, and none of that is considered.", "series": ["Exchange of hydroxide, oxide or water for HF, to give M(VI) with 4 × fluoride, at a net charge of −1", "Exchange of hydroxide, oxide or water for L, with a charge of 0, to give Mo(VI) with 4 × L, at a net charge of −1", "Exchange of hydroxide, oxide or water for HF, to give Mo(VI) with n × fluoride, at a net charge of −1", "Exchange of hydroxide, oxide or water for HF, to give Mo(VI) with 4 × fluoride, at a net charge of q"], "method": {"solvent": "There are two models of the water, both inside a continuum. The fuller one gives each solute 12 explicit outer waters, beyond any that are bound to its centre. The other has no outer waters. The continuum has no hydrogen bonds, and hydrates small or highly charged ions too weakly, so without outer waters a reaction that neutralises charge is often too favourable by many powers of ten.", "structures": "The learned potential OrbMol-v2, with a cheap continuum and corrections from DFT, searched the number of bound waters, the donors, the protons' places, the shape and the conformation. The lowest forms were then relaxed in B3LYP-D4 by PySCF, in C-PCM water with SMD's radii, with def2-SVP on H to F, def2-TZVP on heavier atoms (less the main groups' f functions), and diffuse functions on N, chalcogens and halogens. They were ranked by their free energy in ωB97M-V, the main method, less 8 kJ/mol for each bound water, which is our estimate of its gain from outer waters. The lowest was given outer waters, as were any close second and any likely form with one or two more bound waters, which may last only among outer ones. The lowest of those was then taken, by that method and the potential's vibrations, or by DFT's own where those were in doubt. It's used in every method. The model with no outer waters uses the form from which that cluster was begun, which needn't be its own lowest. Except under its clusters, a species is described below as it is with no outer waters.", "outer_waters": "The learned potential searched about 250 arrangements of the outer waters on that form, and B3LYP-D4 relaxed the whole of the likeliest cluster in which the solute keeps its protons and ligands. Its vibrations are from one-sided differences of DFT's forces, less the potential's estimate of their anharmonic error. A solute X has the chemical potential of X(H₂O)₁₂, less that of (H₂O)₁₂ at a twelfth of the liquid's concentration. One minimum so stands for the liquid's many arrangements. Bound waters may come off as it relaxes, which leaves more than 12 outer ones, and those further ones are subtracted at water's own chemical potential. The solute's conformation isn't searched again among the waters, so it may keep an inner hydrogen bond that they would really open. A free ligand, or an ion with only water's ligands, usually has the mean of two or three independent searches. Any CCSD(T) value with outer waters is ωB97M-V's, plus what CCSD(T) changes in the reaction without them, in which each proton is for this counted as H₃O⁺ less H₂O. There is none if a species has another form among the waters.", "free_energies": "All methods share the terms for nuclear motion: a rigid rotor with B3LYP-D4's unscaled harmonic vibrations, from differences of its forces, with Grimme's free-rotor entropy for modes under about 100 cm⁻¹. Small imaginary wavenumbers, which waters' nearly free turns often give, count as real. The terms include the spin's multiplicity and the symmetry number, which for a complex and its clusters is that of its donors on the nearest ideal polyhedron, halved if it's chiral and its ligand isn't. A linear complex has the whole molecule's, if that is larger. Other forms, conformers and orbital degeneracy aren't counted. Solutes are at 1 mol/L, and water is the pure liquid.", "stand_ins": "So it searched again, with a closed-shell element standing in for the centre, for the forms and outer waters of [MoO₂F₃(H₂O)]⁻, and for the forms and outer waters of [MoOF₄(OH)]⁻. DFT relaxed both results with the real element, and the second was taken if it was clearly lower or a new form.", "energies": "Final energies are single points by PySCF, in the def2-TZVPD basis with density fitting, in SMD's continuum of water at 25 °C, with SMD18's radii for Br and I and at least 2 Å for each metal. Elements past Kr have def2's scalar-relativistic core potentials, and there is no other relativity, no spin–orbit coupling and no counterpoise correction. The second continuum is C-PCM, with 1.2 times the van der Waals radii (1.32 Å for H, and at least 2.4 Å for metals) and no surface tensions. The values in a vacuum are on the same structures. There most ions with two or more negative charges don't bind their last electrons, which only the basis holds in. CCSD(T) is a composite estimate of its basis limit in a vacuum, with ωB97M-V's solvation energy added: Hartree–Fock in quadruple zeta, MP2's correlation extrapolated from triple and quadruple zeta (both by PySCF), and Psi4's DLPNO-CCSD(T) less its local MP2 in triple zeta, with its normal cut-offs, but for a tight one on pairs and looser ones on triples. The bases are jun-cc-pV(n+d)Z for H, B to F and Al to Cl, cc-pwCVnZ for the d block, and aug-cc-pwCVnZ less its highest diffuse shell for the heavier p block, with core potentials from Cu on. The d block's outer cores and the heavier p block's d shells are correlated, and other cores are frozen. On 14 small reactions of ours, the local approximation was 0.014 eV (0.6% of their mean size) from canonical CCSD(T) on average, and at most 0.04 eV (3%), and bound every complex a little too weakly. The local approximation can err more for a metal's oxo ions than for other species. On seven such reactions it was within 0.04 eV of canonical CCSD(T) for four, and off by 1.0, 2.2 and 2.3 powers of ten for the rest, the last being for HMnO₄'s pKa with no outer waters, which it puts at −2.0 against the canonical −4.3 (about 50% off).", "water": "With outer waters, a water molecule's chemical potential is the step from (H₂O)₁₂ to (H₂O)₁₃, by the means of about 16 searches of each. Without them, it's that of one molecule in the continuum, at 55.34 mol/L.", "properties": "Charges, spins and Wiberg's bond orders are of ωB97M-V's orbitals in SMD, in intrinsic atomic orbitals that are built on the free atoms' Hartree–Fock orbitals. The frontier levels are that calculation's too, where the lowest empty one is often a diffuse state, and the dipole is about the centre of mass.", "tests": "Of 464 species that were searched again with twice the starts, 13 came out over 14 kJ/mol lower with outer waters, which is 2.5 powers of ten in a constant, and 13 as much higher. The largest fall was 25 kJ/mol. Of 925 searches of outer waters on ions that had several, 1 ended over 25 kJ/mol above their middle one, or the lower of two. Such a stray is left out, but wouldn't be noticed in a complex with a ligand, which nearly always has only one. In 189 reactions with no outer waters, ωB97M-V/def2-QZVPPD was 2.9 kJ/mol from the main method on average (4.2% of their free energies' mean size). In 189 reactions with no outer waters, ωB97M-V by Psi4 was 0.9 kJ/mol from the main method on average (1.3% of their free energies' mean size).", "runs": "The runs below include those on rival forms, whose warnings needn't apply to the forms that are used."}, "no_value_with_outer_waters": "No cluster of [MoOF₄(OH)]⁻ lasted in DFT: in 5 attempts, a hydroxide or hydronium ion split off.", "results": [{"model": "with no outer waters", "equation": "[MoO₂F₃(H₂O)]⁻ + HF ⇌ [MoOF₄(OH)]⁻ + H₂O", "known_error": "We found too few measured constants of this sort to check it. As a rough guide, this is the check of our binding constants. Against 553 binding constants that were measured, or follow from measured constants, ωB97M-V's values with no outer waters were 9.3 powers of ten off on average (185% of their mean size), with a mean error of +9.3.", "log₁₀ K of exchange": {"ωB97M-V": -4.0, "PBE0-D3(BJ)": -3.6, "r²SCAN-D4": -1.5, "LC-ωPBE-D3(BJ)": -3.4}, "in_another_continuum": {"ωB97M-V in C-PCM": -3.7}}], "free_energy's_parts_kJ_per_mol": {"ωB97M-V energy in a vacuum": -17.5, "ωB97M-V SMD solvation": 30.2, "B3LYP-D4 nuclear motion, with spin and symmetry": 9.9, "total with no outer waters": 22.6}, "second_search": {"about": "The species were searched again, with twice the starts and other random numbers, and their outer waters once more. The record's other values are the first search's.", "equation": "[MoO₂F₃]⁻ + HF ⇌ [MoOF₄(OH)]⁻", "ωB97M-V's log₁₀ K of exchange": {"with no outer waters": -4.8}, "ωB97M-V_free_energy_above_the_first_search's_form_with_no_outer_waters_kJ_per_mol": {"[MoO₂F₃(H₂O)]⁻": -5.0, "HF": 0.0, "[MoOF₄(OH)]⁻": -0.1}}, "species": [{"species": "[MoO₂F₃(H₂O)]⁻", "spin": "singlet", "coordination_number": 6, "shape": "distorted octahedral", "opposite_each_other": ["F and F", "F and O", "H₂O and O"], "bonds_to_the_centre": [{"donor": "F", "B3LYP-D4_lengths_Å": [1.93, 1.932, 1.995], "ωB97M-V_bond_orders": [0.56, 0.55, 0.44]}, {"donor": "O", "B3LYP-D4_lengths_Å": [1.699, 1.713], "ωB97M-V_bond_orders": [1.75, 1.69]}, {"donor": "H₂O", "B3LYP-D4_lengths_Å": [2.424], "ωB97M-V_bond_orders": [0.15]}], "ωB97M-V_charges_e": {"Mo": 2.0, "F, on average": -0.61, "O, on average": -0.63, "H₂O": 0.1}, "most_positive_proton": {"on": "O", "ωB97M-V_charge_e": 0.428, "B3LYP-D4_bond_length_Å": 0.971}, "ωB97M-V_levels_eV": {"highest filled": -10.999, "lowest empty": -0.029}, "ωB97M-V_dipole_D": 5.76, "ωB97M-V_SMD_solvation_energy_kJ_per_mol": -272.1, "CCSD_T1_diagnostic": 0.0229, "B3LYP-D4_zero_point_energy_kJ_per_mol": 95.7, "symmetry_number": 1, "searched": {"relaxations by the learned potential": 704, "constitutions ranked by DFT": 21, "forms that DFT began to relax": 18}, "other_forms": [{"form": "[MoO₂F₃]⁻", "spin": "singlet", "shape": "trigonal bipyramidal", "donors": {"F": 3, "O": 2}, "free_energy_above_it_with_no_outer_waters_kJ_per_mol": {"ωB97M-V": -5.1, "PBE0-D3(BJ)": -10.8, "r²SCAN-D4": -2.8, "LC-ωPBE-D3(BJ)": -9.7}}], "its_clusters_with_outer_waters": [{"hydrogen_bonds_given_to_the_outer_waters": 2, "hydrogen_bonds_taken_from_them": 5, "ωB97M-V_charge_on_them_e": -0.07, "B3LYP-D4_bonds_to_the_centre_Å": {"F": [1.936, 1.937, 2.075], "O": [1.698, 1.71], "H₂O": [2.247]}, "ωB97M-V_chemical_potential_less_that_with_no_outer_waters_kJ_per_mol": 1.3}]}, {"species": "HF", "spin": "singlet", "most_positive_proton": {"on": "F", "ωB97M-V_charge_e": 0.511, "B3LYP-D4_bond_length_Å": 0.936}, "ωB97M-V_most_negative_donor's_charge_e": -0.51, "ωB97M-V_levels_eV": {"highest filled": -14.327, "lowest empty": 2.126}, "ωB97M-V_dipole_D": 2.17, "ωB97M-V_SMD_solvation_energy_kJ_per_mol": -17.9, "CCSD_T1_diagnostic": 0.01, "B3LYP-D4_zero_point_energy_kJ_per_mol": 23.4, "symmetry_number": 1, "searched": {"relaxations by the learned potential": 88, "constitutions ranked by DFT": 1, "forms that DFT began to relax": 1}, "its_clusters_with_outer_waters": [{"hydrogen_bonds_given_to_the_outer_waters": 1, "hydrogen_bonds_taken_from_them": 2, "ωB97M-V_charge_on_them_e": 0.17, "ωB97M-V_chemical_potential_less_that_with_no_outer_waters_kJ_per_mol": -12.1}, {"hydrogen_bonds_given_to_the_outer_waters": 1, "hydrogen_bonds_taken_from_them": 1, "ωB97M-V_charge_on_them_e": 0.16, "ωB97M-V_chemical_potential_less_that_with_no_outer_waters_kJ_per_mol": -9.1}, {"hydrogen_bonds_given_to_the_outer_waters": 1, "hydrogen_bonds_taken_from_them": 2, "ωB97M-V_charge_on_them_e": 0.17, "ωB97M-V_chemical_potential_less_that_with_no_outer_waters_kJ_per_mol": -8.6}]}, {"species": "[MoOF₄(OH)]⁻", "spin": "singlet", "coordination_number": 6, "shape": "octahedral", "opposite_each_other": ["F and F", "F and O", "F and OH"], "bonds_to_the_centre": [{"donor": "F", "B3LYP-D4_lengths_Å": [1.907, 1.907, 1.923, 2.019], "ωB97M-V_bond_orders": [0.62, 0.62, 0.58, 0.41]}, {"donor": "O", "B3LYP-D4_lengths_Å": [1.685], "ωB97M-V_bond_orders": [1.89]}, {"donor": "OH", "B3LYP-D4_lengths_Å": [1.879], "ωB97M-V_bond_orders": [0.95]}], "ωB97M-V_charges_e": {"Mo": 2.12, "F, on average": -0.58, "OH": -0.3, "O": -0.49}, "most_positive_proton": {"on": "O", "ωB97M-V_charge_e": 0.425, "B3LYP-D4_bond_length_Å": 0.975}, "ωB97M-V_levels_eV": {"highest filled": -11.951, "lowest empty": -1.249}, "ωB97M-V_dipole_D": 3.52, "ωB97M-V_SMD_solvation_energy_kJ_per_mol": -229.0, "CCSD_T1_diagnostic": 0.0236, "B3LYP-D4_zero_point_energy_kJ_per_mol": 64.4, "symmetry_number": 1, "searched": {"relaxations by the learned potential": 528, "constitutions ranked by DFT": 14, "forms that DFT began to relax": 19}, "B3LYP-D4_harmonic_wavenumbers_cm⁻¹": "123 140 175 221 237 265 287 298 310 433 510 531 564 579 656 716 994 3727", "B3LYP-D4_atoms_Å": "Mo 0.000 0.000 0.000; F -0.885 0.995 1.365; F 1.615 0.699 0.775; F 1.136 -0.601 -1.409; F 0.000 1.751 -1.006; O -1.577 -0.307 -0.974; O -0.041 -1.473 0.817; H -1.863 0.393 -1.590"}], "run_times": ["a search by a learned potential (OrbMol-v2, with a cheap continuum), with single points by B3LYP-D4 in C-PCM water in PySCF, 5 runs (2 to 12 atoms): 18 to 117 s each on 8 vCPUs (AMD EPYC, Intel Xeon).", "relaxation of the likeliest forms by B3LYP-D4 in C-PCM water, in PySCF, 10 runs (2 to 9 atoms): 16 to 231 s each on 4 vCPUs (AMD EPYC, Intel Xeon).", "a search by a learned potential (OrbMol-v2, with a cheap continuum), with single points and forces by B3LYP-D4 in C-PCM water in PySCF, 2 runs (11 to 12 atoms): 108 to 130 s each on 8 vCPUs (AMD EPYC, Intel Xeon).", "a search by a learned potential (OrbMol-v2, with a cheap continuum and a closed-shell stand-in for the centre), with single points by B3LYP-D4 in C-PCM water in PySCF (12 atoms): 69 s on 8 vCPUs (Intel Xeon).", "a search by a learned potential (OrbMol-v2, with a cheap continuum and a closed-shell stand-in for the centre), with single points and forces by B3LYP-D4 in C-PCM water in PySCF, 2 runs (11 to 12 atoms): 192 to 224 s each on 8 vCPUs (AMD EPYC).", "vibrations by B3LYP-D4 in C-PCM water, in PySCF, 9 runs (2 to 9 atoms): 5 to 296 s each on 4 vCPUs (AMD EPYC, Intel Xeon).", "def2-TZVPD single points in PySCF, in four functionals in SMD water, and in ωB97M-V also in C-PCM and a vacuum, 12 runs (2 to 9 atoms): 9 to 223 s each on 4 vCPUs (AMD EPYC, Intel Xeon).", "a search for forms with more bound waters by a learned potential (OrbMol-v2, with a cheap continuum), with single points by B3LYP-D4 in C-PCM water in PySCF, 4 runs (11 to 12 atoms): 24 to 38 s each on 8 vCPUs (AMD EPYC, Intel Xeon).", "a search of outer waters by a learned potential (OrbMol-v2, with a cheap continuum), 10 runs (38 to 45 atoms): 374 to 1,017 s each on 32 vCPUs (AMD EPYC, Intel Xeon).", "relaxation with outer waters by B3LYP-D4 in C-PCM water, in PySCF, 16 runs (38 to 45 atoms): 313 to 1,689 s each on 16 vCPUs (AMD EPYC, Intel Xeon).", "a search of outer waters by a learned potential (OrbMol-v2, with a cheap continuum), with a closed-shell stand-in for the centre, 6 runs (42 to 45 atoms): 436 to 1,102 s each on 32 vCPUs (AMD EPYC, Intel Xeon).", "def2-TZVPD single points in PySCF, in three functionals in SMD water, 4 runs (42 to 45 atoms): 697 to 807 s each on 16 vCPUs (AMD EPYC).", "vibrations with outer waters by B3LYP-D4 in C-PCM water, in PySCF, 7 runs (38 to 45 atoms): 759 to 1,413 s each on 32 vCPUs (AMD EPYC).", "def2-TZVPD single points in PySCF, in three functionals in SMD water, 4 runs (38 atoms): 488 to 857 s each on 8 vCPUs (AMD EPYC, Intel Xeon).", "relaxation of the likeliest forms by B3LYP-D4 in C-PCM water, in PySCF, 4 runs (11 atoms): 66 to 310 s each on 8 vCPUs (AMD EPYC).", "a search by a learned potential (OrbMol-v2, with a cheap continuum), with single points by B3LYP-D4 in C-PCM water in PySCF, 2 runs (11 to 12 atoms): 62 to 108 s each on 16 vCPUs (AMD EPYC, Intel Xeon).", "a search by a learned potential (OrbMol-v2, with a cheap continuum), with single points and forces by B3LYP-D4 in C-PCM water in PySCF, 2 runs (11 to 12 atoms): 77 to 104 s each on 16 vCPUs (AMD EPYC, Intel Xeon).", "a search by a learned potential (OrbMol-v2, with a cheap continuum and a closed-shell stand-in for the centre), with single points and forces by B3LYP-D4 in C-PCM water in PySCF, 2 runs (11 to 12 atoms): 116 to 190 s each on 16 vCPUs (AMD EPYC)."]}